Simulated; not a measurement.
{"series": "SiIN(C(CH3)(NCH(CH3)2))(CH(CH3)2)* → iPr-amd* + SiI* (iPr-amd is N,N'-diisopropylacetamidinate, C8H17N2), on the clean faces of conductors", "what_changes": "the face", "about": "These values are gathered from the members' own records, and the series may have further members that aren't given here. A pair of members is compared in the methods that have both. The methods disagree on it if two put it in opposite orders, each by more than any stated margin, and it's otherwise too close to tell if one is within that margin. Signs are counted likewise. A percentage is null where the mean size is within the margin. Agreement between methods doesn't show that they're right.", "quantities": [{"quantity": "the reaction's energy, in eV"}, {"quantity": "the barrier, as the rise from the reactants to the highest of them, the top and the products, in eV", "methods_and_checks": ["Plane-wave PAW DFT. rev-vdW-DF2 made the structures and vibrations, from starts that learned potentials proposed, and r²SCAN+rVV10, optB88-vdW and RPBE are single points on those structures. optB88-vdW is close kin to rev-vdW-DF2, so their agreement shows little, and RPBE has no dispersion, so it binds large fragments too weakly. A star marks what is adsorbed. Each fragment is alone in its cell on a clean face, where a film that grows is crowded and rough. Energies are electronic, with no zero-point energy unless they say so. Against 15 barriers of small molecules on Ru, Rh, Ir and NiAl, derived from measurements (three are those of functionals that match molecular beams, one of them RPBE), the mean absolute error was 0.41 eV (46% of the mean size) in rev-vdW-DF2, 0.50 (55%) in r²SCAN+rVV10, 0.35 (39%) in optB88-vdW and 0.16 (18%) in RPBE. On average rev-vdW-DF2 put the 7 from the gas 0.56 eV (77%) too low, the 5 splittings on the surface 0.29 eV (31%) too low and the 3 recombinations 0.28 eV (22%) too high. In rev-vdW-DF2, 29 differences between them of over 0.2 eV (0.87 on average) were 58% off, and 86% had the right sign. So rev-vdW-DF2 missed our pass mark (0.2 eV and 25%, with differences under 50% off and 85% right in sign). RPBE met it. Trends between faces are barely tested. No measured case had a halogen, a precursor or a large ligand, or was on Mo or a silicide."], "members": [{"member": "CoSi(100)", "note": "On the lowest proposed path DFT found no saddle, and its start relaxed straight to the products.", "rev-vdW-DF2": 0.08, "r²SCAN+rVV10": 0.18, "optB88-vdW": 0.08}, {"member": "CoSi₂(110)", "note": "On the lowest proposed path DFT found no saddle, and its start relaxed straight to the products.", "r²SCAN+rVV10": 0.32, "optB88-vdW": 0.32}, {"member": "CoSi₂(111)", "rev-vdW-DF2": 1.24, "r²SCAN+rVV10": 1.4, "optB88-vdW": 1.25}, {"member": "NiSi(010)", "note": "On the lowest proposed path DFT couldn't converge this step's saddle, so the barrier is only an estimate, which may be too high or too low. The top moves distant atoms of the slab by up to 0.44 Å, so its energy may include a change of the face itself. ", "rev-vdW-DF2": 0.12, "r²SCAN+rVV10": 0.14, "optB88-vdW": 0.24}, {"member": "NiSi(111)", "note": "The saddle's mode hardly changes the reacting N–Si distance, so it's mainly another motion, such as a turn, a slide or an approach to the slab. SiIN(C(CH3)(NCH(CH3)2))(CH(CH3)2)* moves an atom of the slab by 0.86 Å, so it doesn't simply lie on the face as that was cut. On a rigid slab the saddle has no imaginary mode, so its lowest one is left out of the rates.", "rev-vdW-DF2": 0.27, "r²SCAN+rVV10": 0.35, "optB88-vdW": 0.26}, {"member": "NiSi₂(111)", "note": "The top moves an atom of the slab by 0.85 Å, so it doesn't simply lie on the face as that was cut. ", "r²SCAN+rVV10": 1.22, "optB88-vdW": 0.91}, {"member": "δ-Ni₂Si(100)", "note": "SiI* is 0.16 eV higher in rev-vdW-DF2 in the lowest pose found with no bond past the usual limit. The top moves an atom of the slab by 0.78 Å, so it doesn't simply lie on the face as that was cut. ", "rev-vdW-DF2": 0.79, "r²SCAN+rVV10": 0.86, "optB88-vdW": 0.8}]}]}